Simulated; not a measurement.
{"material": "amorphous SiO₂/largely crystalline HfO₂ with an oxide layer of 75% Ge and 25% Ti", "family": "dipole layers between amorphous silica and largely crystalline hafnia", "design": {"dopant": "Ge", "codopant": "Ti", "share": 25}, "added_cations_1e14_per_cm2": {"Ge": 5.44, "Ti": 1.81}, "method": "Learned potentials made this structure. NEP89 quenched the two films, and PET-MAD relaxed them, and then, with every mass set to 25 u, melted the middle of the stack at 5000 K, held it at 3200 K for 4.5 ps, cooled it to 1400 K in 9 ps and then to 100 K, and relaxed it. r²SCAN at 500 eV (PAW, Γ point, dipole correction) then relaxed it for up to 12 steps, towards 0.12 eV/Å. Atoms tagged 0 stayed where the potentials put them, and those tagged 2 moved as one body. The undoped stacks' and crystalline oxides' values were calculated beforehand in the DFT code, with the same PAW files. A threshold shift is the vacuum step of a blank, which is the same stack with a layer of HfO₂, less this stack's.", "check_against_measurements": "This method missed its check: for six elements, differences between mean shifts were 0.32 V off, where 0.25 was allowed and predicting no change gives 0.44. That supports a large change's direction, and not its size. The other quantities are unchecked. No measured shift was compared for Ge. Measured with Ti alone, in other stacks: about +0.25 V for 1 nm of its oxide (Maeng et al., Applied Physics Letters 96, 082905, 2010).", "limits": "There is no silicon channel, gate metal or fixed charge, and the layer was put at the interface by hand. The potentials have no explicit long-range electrostatics. PET-MAD's energies favour large dipoles more than r²SCAN's do, so it probably exaggerates differences between layers. The slab's free faces can set its gap. The melt's height is fixed by an assumed volume for each oxide, which the added thickness mostly repeats.", "note": "This is one small glass. Its step scatters from glass to glass by 0.6 to 1.2 V, depending on the layer, so only the mean of many is a prediction. A state's shares are as the DFT code divides it among the atoms, and another division would give other shares.", "zero_of_the_shifts": "The blank only adds HfO₂ to HfO₂, which should shift nothing, yet its vacuum step lies 0.26 ± 0.05 V from that of the stack with no layer, for an unknown cause. So the zero of these shifts is unsure by about that much, and those from the blank were mostly more negative than the measured ones. This layer's mean shift is negative from the blank and positive from the stack with no layer, so the calculation doesn't show which way it moves a threshold.", "threshold_shift_of_all_cells_V": {"mean": -0.03, "standard_error": 0.064, "cells": 124, "mean_from_the_stack_with_no_layer": 0.237}, "r2SCAN": {"vacuum_step_hafnia_less_silica_eV": -1.327, "slab_gap_eV": 3.488, "highest_filled_state_shares": {"O": 0.94, "Si": 0.0, "Hf": 0.06, "Ge": 0.0, "Ti": 0.0}, "lowest_empty_state_shares": {"O": 0.22, "Si": 0.01, "Hf": 0.01, "Ge": 0.03, "Ti": 0.73}, "threshold_shift_V": -0.068, "largest_force_left_eV_per_angstrom": 0.108, "dopants": {"Ge": {"effective_coordination_number": 4.07, "oxygen_bond_angstrom": 1.766, "share_of_its_oxygens_on_Si": 0.3, "share_of_its_oxygens_on_Hf": 0.57}, "Ti": {"effective_coordination_number": 3.95, "oxygen_bond_angstrom": 1.816, "share_of_its_oxygens_on_Si": 0.14, "share_of_its_oxygens_on_Hf": 0.29}}, "Si_O_Si_bridges": 44, "oxygens_on_one_Si": 8, "O_O_bonds": 0}, "structure_from_the_learned_potentials": {"cell_angstrom": [10.5, 10.5, 29.0], "elements": "O O Si O Si O O O O O Si Si O O O O O O O Si O O Si O O O O O Si O O O O Si O Si O Si O O Si O O O Si O O O Si O Si Si Si Si Si O O O O O O O O O Si Si Si Si O Si O Si O O O Hf O O O O O O O Hf Hf O O O O O Hf Hf O O O O O O Hf Hf O O Hf O Hf O O Hf Hf O Hf Hf O O Hf O Hf O O Hf O O O O O O Hf O Hf O O Hf O O O Hf O Hf Hf O O Hf Hf O O O Ge Ge O O O Ge O O Ge O O Ti Ti Ge O O O O O O Ge O", "tags": "111011001000011111000100110010101011101010011011010000000011000001111111212212121112222111212211112111111221122112221222212122221122111211222112111111111111111111111111", "positions_angstrom": [[4.521, 2.381, 11.914], [10.188, 4.659, 9.416], [1.386, 0.693, 9.265], [2.556, 7.418, 8.638], [0.964, 8.376, 14.396], [9.827, 2.404, 12.855], [2.048, 0.667, 7.811], [3.734, 3.728, 5.878], [1.355, 9.636, 9.752], [0.396, 8.59, 7.594], [4.088, 7.032, 8.288], [5.14, 9.681, 6.759], [4.251, 5.845, 7.201], [1.797, 7.033, 14.25], [2.093, 3.419, 11.889], [7.985, 4.145, 12.285], [0.215, 7.29, 9.81], [7.334, 8.752, 15.813], [7.866, 5.01, 7.489], [4.957, 4.532, 6.562], [5.914, 10.472, 7.961], [8.29, 10.467, 9.102], [1.022, 4.642, 8.452], [4.654, 8.32, 7.498], [7.066, 1.845, 12.906], [6.547, 8.904, 10.215], [7.579, 8.41, 7.79], [7.849, 2.363, 8.228], [8.354, 2.571, 12.227], [9.134, 9.117, 5.717], [9.456, 8.078, 17.775], [1.551, 3.405, 7.54], [7.046, 4.322, 9.838], [1.189, 8.236, 8.942], [6.709, 8.655, 13.047], [10.119, 5.949, 10.458], [4.578, 8.038, 11.711], [7.139, 3.821, 8.308], [3.399, 5.707, 11.71], [9.204, 5.132, 5.346], [2.099, 4.901, 11.222], [6.347, 9.361, 5.684], [3.873, 10.435, 6.086], [2.194, 4.85, 9.578], [5.867, 9.036, 11.702], [7.524, 7.031, 5.602], [6.075, 5.86, 11.742], [10.421, 1.42, 9.15], [2.306, 0.413, 6.228], [2.429, 1.493, 10.223], [7.704, 5.474, 5.94], [7.001, 9.549, 8.784], [0.225, 5.644, 5.733], [2.143, 3.384, 5.998], [7.676, 8.526, 6.164], [5.615, 3.677, 7.779], [6.231, 4.824, 5.534], [2.024, 1.841, 5.494], [4.849, 6.54, 9.596], [8.425, 2.013, 10.727], [0.423, 7.21, 5.277], [0.58, 5.734, 7.327], [1.295, 9.807, 5.562], [1.266, 4.502, 5.169], [0.193, 8.676, 6.002], [4.702, 6.51, 11.206], [7.398, 5.143, 11.172], [8.786, 1.477, 9.27], [8.6, 6.211, 10.898], [5.528, 1.365, 12.747], [5.4, 0.06, 11.81], [2.944, 2.052, 11.648], [9.19, 6.893, 21.996], [0.414, 5.503, 20.187], [7.44, 9.646, 23.77], [5.692, 8.357, 23.39], [4.011, 0.282, 19.803], [2.194, 4.373, 21.807], [4.93, 8.561, 17.872], [3.944, 1.963, 23.829], [7.253, 4.054, 16.687], [6.918, 1.199, 16.405], [4.609, 8.914, 15.158], [9.196, 3.114, 23.395], [0.441, 0.529, 22.296], [5.698, 4.365, 21.81], [0.446, 1.963, 23.824], [1.91, 10.448, 17.994], [7.367, 8.188, 19.686], [5.454, 5.473, 18.08], [9.19, 8.358, 23.389], [9.039, 9.233, 19.559], [3.937, 9.647, 23.764], [7.441, 7.206, 23.817], [4.043, 5.494, 20.199], [5.574, 2.471, 18.33], [4.18, 0.836, 16.938], [3.598, 5.978, 16.265], [7.442, 5.774, 22.29], [9.169, 4.146, 19.748], [7.179, 0.223, 19.783], [2.308, 7.988, 17.895], [5.689, 9.185, 19.709], [0.451, 2.951, 19.916], [2.106, 9.315, 19.668], [3.939, 7.208, 23.816], [3.942, 4.403, 23.762], [3.862, 6.701, 18.534], [2.21, 4.021, 19.796], [0.437, 9.648, 23.761], [3.94, 5.776, 22.29], [0.505, 1.442, 18.52], [7.438, 5.365, 20.229], [7.446, 1.961, 23.831], [3.942, 0.529, 22.302], [0.443, 4.404, 23.758], [3.48, 9.419, 16.695], [5.696, 9.616, 21.812], [2.192, 6.896, 21.992], [5.696, 3.111, 23.397], [2.194, 1.643, 22.008], [0.554, 0.288, 20.174], [5.691, 6.89, 22.0], [0.613, 5.985, 16.464], [2.189, 9.619, 21.806], [9.194, 4.368, 21.807], [2.195, 3.115, 23.392], [5.695, 1.64, 22.015], [7.645, 1.628, 18.213], [8.428, 6.224, 15.776], [9.192, 1.644, 22.011], [7.443, 0.526, 22.303], [0.393, 8.221, 19.799], [9.255, 0.27, 18.246], [5.013, 1.022, 14.24], [2.191, 8.36, 23.386], [2.381, 2.481, 18.295], [5.818, 4.181, 19.714], [0.441, 5.778, 22.285], [7.446, 4.402, 23.765], [9.186, 9.619, 21.81], [5.557, 5.078, 16.085], [0.491, 6.64, 18.419], [0.442, 7.208, 23.812], [2.223, 5.47, 18.447], [7.529, 2.932, 19.788], [2.027, 5.742, 15.472], [3.988, 1.754, 18.734], [0.669, 5.552, 11.658], [1.972, 9.509, 15.192], [9.378, 2.794, 17.94], [5.371, 1.693, 15.824], [2.588, 0.961, 12.78], [9.335, 5.428, 18.221], [8.79, 7.871, 16.164], [3.988, 2.994, 20.106], [0.792, 9.374, 13.089], [0.453, 3.116, 14.166], [8.913, 4.662, 16.554], [1.525, 0.254, 13.908], [10.035, 8.396, 15.08], [1.853, 4.282, 14.545], [3.842, 8.155, 20.07], [0.911, 1.487, 14.938], [5.92, 6.448, 14.725], [4.847, 3.331, 15.571], [6.11, 8.178, 14.661], [9.749, 3.69, 15.244]]}, "structure_after_r2SCAN": {"cell_angstrom": [10.5, 10.5, 29.0], "elements": "O O Si O Si O O O O O Si Si O O O O O O O Si O O Si O O O O O Si O O O O Si O Si O Si O O Si O O O Si O O O Si O Si Si Si Si Si O O O O O O O O O Si Si Si Si O Si O Si O O O Hf O O O O O O O Hf Hf O O O O O Hf Hf O O O O O O Hf Hf O O Hf O Hf O O Hf Hf O Hf Hf O O Hf O Hf O O Hf O O O O O O Hf O Hf O O Hf O O O Hf O Hf Hf O O Hf Hf O O O Ge Ge O O O Ge O O Ge O O Ti Ti Ge O O O O O O Ge O", "tags": "111011001000011111000100110010101011101010011011010000000011000001111111212212121112222111212211112111111221122112221222212122221122111211222112111111111111111111111111", "positions_angstrom": [[4.48, 2.393, 11.893], [10.179, 4.651, 9.406], [1.376, 0.69, 9.262], [2.556, 7.418, 8.638], [0.736, 8.462, 14.319], [9.781, 2.408, 12.832], [2.048, 0.667, 7.811], [3.734, 3.728, 5.878], [1.353, 9.635, 9.751], [0.396, 8.59, 7.594], [4.088, 7.032, 8.288], [5.14, 9.681, 6.759], [4.251, 5.845, 7.201], [1.608, 7.139, 14.147], [2.071, 3.427, 11.881], [7.937, 4.143, 12.274], [0.213, 7.285, 9.803], [7.109, 8.741, 15.804], [7.866, 5.01, 7.489], [4.957, 4.532, 6.562], [5.914, 10.472, 7.961], [8.288, 10.463, 9.103], [1.022, 4.642, 8.452], [4.654, 8.32, 7.498], [7.018, 1.847, 12.906], [6.533, 8.902, 10.207], [7.579, 8.41, 7.79], [7.849, 2.363, 8.228], [8.301, 2.568, 12.216], [9.134, 9.117, 5.717], [9.244, 8.12, 17.691], [1.551, 3.405, 7.54], [7.034, 4.331, 9.833], [1.189, 8.236, 8.942], [6.591, 8.683, 13.054], [10.107, 5.947, 10.442], [4.524, 8.058, 11.666], [7.139, 3.821, 8.308], [3.379, 5.717, 11.714], [9.204, 5.132, 5.346], [2.081, 4.906, 11.224], [6.347, 9.361, 5.684], [3.873, 10.435, 6.086], [2.183, 4.859, 9.582], [5.814, 9.055, 11.672], [7.524, 7.031, 5.602], [6.062, 5.888, 11.732], [10.409, 1.416, 9.157], [2.306, 0.413, 6.228], [2.412, 1.501, 10.212], [7.704, 5.474, 5.94], [7.001, 9.549, 8.784], [0.225, 5.644, 5.733], [2.143, 3.384, 5.998], [7.676, 8.526, 6.164], [5.615, 3.677, 7.779], [6.231, 4.824, 5.534], [2.024, 1.841, 5.494], [4.841, 6.531, 9.593], [8.379, 2.004, 10.723], [0.423, 7.21, 5.277], [0.58, 5.734, 7.327], [1.295, 9.807, 5.562], [1.266, 4.502, 5.169], [0.193, 8.676, 6.002], [4.677, 6.519, 11.199], [7.378, 5.158, 11.162], [8.773, 1.474, 9.274], [8.59, 6.21, 10.888], [5.482, 1.372, 12.716], [5.366, 0.087, 11.75], [2.906, 2.059, 11.641], [8.968, 6.93, 21.932], [0.192, 5.544, 20.12], [7.218, 9.683, 23.706], [5.471, 8.394, 23.326], [3.785, 0.324, 19.745], [1.973, 4.41, 21.742], [4.719, 8.596, 17.822], [3.722, 2.0, 23.764], [7.019, 4.051, 16.654], [6.708, 1.213, 16.364], [4.396, 8.948, 15.101], [8.975, 3.151, 23.33], [0.22, 0.566, 22.232], [5.476, 4.402, 21.745], [0.224, 2.0, 23.759], [1.702, 10.494, 17.947], [7.162, 8.229, 19.651], [5.231, 5.498, 18.013], [8.969, 8.395, 23.324], [8.827, 9.274, 19.488], [3.716, 9.684, 23.7], [7.22, 7.242, 23.752], [3.826, 5.526, 20.135], [5.357, 2.514, 18.268], [3.96, 0.875, 16.872], [3.4, 6.046, 16.212], [7.22, 5.811, 22.226], [8.957, 4.195, 19.68], [6.968, 0.258, 19.712], [2.102, 8.036, 17.858], [5.482, 9.223, 19.652], [0.232, 2.989, 19.852], [1.892, 9.356, 19.617], [3.717, 7.244, 23.752], [3.72, 4.44, 23.698], [3.651, 6.733, 18.484], [1.994, 4.058, 19.734], [0.216, 9.686, 23.696], [3.719, 5.813, 22.226], [0.297, 1.484, 18.456], [7.218, 5.4, 20.15], [7.224, 1.998, 23.767], [3.721, 0.566, 22.238], [0.222, 4.441, 23.693], [3.273, 9.449, 16.652], [5.474, 9.653, 21.747], [1.971, 6.933, 21.928], [5.475, 3.148, 23.332], [1.973, 1.68, 21.944], [0.34, 0.328, 20.112], [5.47, 6.927, 21.936], [0.455, 6.134, 16.386], [1.968, 9.656, 21.742], [8.973, 4.405, 21.742], [1.973, 3.152, 23.328], [5.473, 1.677, 21.951], [7.444, 1.672, 18.149], [8.24, 6.212, 15.711], [8.971, 1.681, 21.946], [7.222, 0.563, 22.239], [0.172, 8.262, 19.737], [9.052, 0.324, 18.189], [4.925, 1.017, 14.186], [1.969, 8.396, 23.321], [2.171, 2.53, 18.237], [5.602, 4.212, 19.652], [0.219, 5.815, 22.22], [7.225, 4.439, 23.7], [8.964, 9.656, 21.746], [5.327, 5.1, 16.024], [0.287, 6.694, 18.349], [0.221, 7.245, 23.748], [2.008, 5.509, 18.39], [7.32, 2.971, 19.72], [1.843, 5.868, 15.381], [3.774, 1.796, 18.677], [0.646, 5.548, 11.648], [1.744, 9.559, 15.164], [9.165, 2.85, 17.862], [5.168, 1.716, 15.775], [2.523, 0.967, 12.767], [9.149, 5.459, 18.134], [8.584, 7.872, 16.085], [3.77, 3.025, 20.058], [0.582, 9.504, 13.045], [0.337, 3.172, 14.163], [8.676, 4.645, 16.508], [1.394, 0.33, 13.874], [9.787, 8.413, 14.957], [1.689, 4.396, 14.472], [3.635, 8.19, 20.027], [0.867, 1.578, 14.94], [5.705, 6.47, 14.666], [4.637, 3.35, 15.496], [5.9, 8.203, 14.628], [9.588, 3.704, 15.212]]}, "run_times": ["melt and quench of 2 cells with the learned potential PET-MAD, 64 runs (168 atoms): 2,478 to 6,967 s each on 4 vCPUs (AMD EPYC, Intel Xeon).", "r²SCAN relaxation, 127 runs (168 atoms): 91 to 1,007 s each on 16 vCPUs (AMD EPYC, Intel Xeon).", "HSE06 single point, 4 runs (168 atoms): 656 to 1,028 s each on 16 vCPUs (AMD EPYC, Intel Xeon)."]}